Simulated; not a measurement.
{"formula": "BaCeAgTe2Se", "space_group": "Cmcm", "property": "electric field gradients and quadrupole couplings", "method": {"name": "r²SCAN+rVV10", "program": "dft", "known_error": "In our tests on 74 crystals, none a known magnet or with a U, 83 quadrupole couplings lay typically 10% from the measured ones, but small ones can be far off, and in four salts with nearly degenerate d orbitals Fe's Mössbauer splittings were mostly 1.6 to 3 times too large."}, "notes": ["The gradients are for atoms at rest. Vzz is the tensor's principal value of largest size. A coupling is the size of eQVzz/h, for the isotope's tabulated quadrupole moment Q (Stone, IAEA, INDC(NDS)-0833, 2021).", "Spin–orbit coupling is left out, which can move the gradients at and beside Ce and Te. In our tests it moved some heavy elements' by next to nothing, and Bi's in Bi₂Se₃ by over half.", "The gradients are those of the magnetic state, whose order, uneven filling of the orbitals or slight distortion can give a site a gradient or an asymmetry that the structure's symmetry forbids. Where it makes a site's atoms differ, the largest is given. An NQR line leaves out the hyperfine field of that order, which would split it.", "The remaining notes are on the crystal's structure and ground state.", "r²SCAN leaves the 4f electron of trivalent Ce at the Fermi level, which can make an insulator a metal. A partly filled 4f shell has several states in r²SCAN, and a calculation can end in one that is up to 0.1 eV per atom above the lowest.", "Beside the open 4f shell of trivalent Ce, Eu or Yb, the gap in r²SCAN+rVV10 usually opens at the 4f levels, and was 4 to 8 times too narrow in our tests on five oxides.", "r²SCAN+rVV10 can choose the wrong magnetic order, or give one to a crystal that really has none."], "caution": "Some of these results are doubtful; see the notes after them.", "structure": {"cell": {"a": 4.543, "b": 14.88, "c": 11.172}, "sites": [["Ag", "4c", 0, 0.474, 0.25], ["Ba", "4c", 0, 0.7352, 0.25], ["Ce", "4a", 0, 0, 0], ["Te", "8f", 0, 0.3548, 0.0576], ["Se", "4c", 0, 0.0738, 0.25]], "relaxed_in": "r²SCAN+rVV10", "starting_structure": "a calculated one from the Open Quantum Materials Database"}, "values": {"sites": {"Ag": {"Vzz_1e21_V_per_m2": -1.66, "asymmetry": 0.1}, "Ba": {"Vzz_1e21_V_per_m2": -1.32, "asymmetry": 0.73, "Vzz_axis": "along a", "isotope": "137Ba", "quadrupole_coupling_size_MHz": 7.54, "highest_NQR_line_MHz": 4.09}, "Ce": {"Vzz_1e21_V_per_m2": null}, "Te": {"Vzz_1e21_V_per_m2": 15.0, "asymmetry": 0.07}, "Se": {"Vzz_1e21_V_per_m2": 10.7, "asymmetry": 0.96}}}, "ground_state": {"method": "r²SCAN+rVV10", "program": "dft", "energy_above_hull_meV_per_atom": 0, "magnetic_order": "antiferromagnetic", "kind_of_order_is_decided_in_this_method": false}, "notes_on_the_results": {"notes": ["In 10²¹ V/m², Vzz comes out as −2.39 (asymmetry 0.53) at Ce. That isn't given as a value, since the f shell may be partly filled, and this calculation can't be relied on for which of its orbitals are filled.", "Where the asymmetry is near 1, Vzz's sign and axis say little.", "The remaining notes are on the crystal's structure and ground state.", "The magnetic order is undecided, since the states that were compared may fill their orbitals differently."]}, "run_times": {"this_property": ["r²SCAN+rVV10 single point with electric field gradients, with its SCF unconverged (24 atoms, 60 k-points, spin-polarised): 18 min on 16 vCPUs (Intel Xeon).", "r²SCAN+rVV10 single point with electric field gradients (24 atoms, 60 k-points, spin-polarised): 16 min on 32 vCPUs (Intel Xeon).", "Together these used 13 vCPU-hours."]}}